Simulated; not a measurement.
{"formula": "Zr2Ta4Zn3C3", "space_group": "C2/c", "property": "orbital make-up of the electronic states", "method": {"name": "r²SCAN, with Löwdin's projections of the states", "program": "our DFT code", "known_error": "In our tests on 61 crystals, our DFT code and VASP agreed within 0.05 eV on a centre and 1 point on a share nine times in ten, but another choice of orbitals often changes a share by 10 to 60% of itself, and typically moves a centre by 0.1 eV, or by 0.3 for an early metal's d and 0.7 for a metal's p."}, "notes": ["Our DFT code projects the states on free atoms' orbitals, made orthogonal by Löwdin's method, and our own script averages over energy, so counts and shares are approximate.", "A shell's centre is the mean energy of the middle 80% of its filled states, over all its element's atoms, and its marks are the means around their 10% and 90% points. Its count includes its share of the bonds, so a formally empty shell has one too.", "In our tests against measurement (in arXiv:1505.05245 and arXiv:2007.11150), r²SCAN put the d states of Zn and Cd 1.6 to 3.2 eV too high.", "Energies are from the Fermi level, and states are counted down to −17 eV. A shell may have gaps between its marks, so its centre is a mean and needn't be a level. Weight in a distant band can pull a mark far out, and the centre too.", "Densities of states are of both spins, and are converged to about 5%, except beside narrow peaks and in dips. Those at the Fermi level are averaged over about 0.1 eV, so beside a steep edge they take in its tail.", "The rest of the states lies in shells that aren't named, such as most elements' outer s, or in no orbital, as between the atoms. Most metals' empty p shells aren't projected on, so their neighbours' counts and shares take in part of that weight.", "These states are calculated without spin–orbit coupling, which would split Ta 5d."], "caution": "The crystal's structure or ground state is in some doubt; see the notes after the results.", "values": {"filled_shells": {"Zr 4d": {"electrons_per_atom": 3.0, "centre_eV": -2.61, "lower_mark_eV": -7.3, "upper_mark_eV": -0.4}, "Ta 5d": {"electrons_per_atom": 4.1, "centre_eV": -3.1, "lower_mark_eV": null, "upper_mark_eV": -0.6}, "Zn 3d": {"electrons_per_atom": 9.9, "centre_eV": -7.12, "lower_mark_eV": -7.5, "upper_mark_eV": -6.8}, "C 2p": {"electrons_per_atom": 3.3, "centre_eV": -4.49, "lower_mark_eV": -6.2, "upper_mark_eV": -2.8}}, "states_at_the_fermi_level_per_eV_per_atom": 0.44, "mean_states_per_eV_per_atom_in_ranges_from_the_fermi_level": {"−1.5 to 0 eV": 0.51, "−0.3 to 0 eV": 0.46, "0 to 0.3 eV": 0.37, "0 to 1.5 eV": 0.36}, "shares_at_the_fermi_level_percent": {"Ta 5d": 49, "Zr 4d": 32, "C 2p": 5, "Zn 3d": 1, "the rest": 13}, "states_at_the_fermi_level_per_eV_per_atom_of_its_element": {"Zr 4d": 0.85, "Ta 5d": 0.64, "Zn 3d": 0.019, "C 2p": 0.083}}, "structure": {"cell": {"a": 9.47, "b": 5.458, "c": 14.157, "beta": 103.1}, "sites": [["Zr", "8f", 0.0443, 0.0809, 0.8935], ["Ta", "8f", 0.1114, 0.4088, 0.0834], ["Ta", "8f", 0.2254, 0.42, 0.4166], ["Zn", "4e", 0, 0.4439, 0.25], ["Zn", "8f", 0.2364, 0.1513, 0.2517], ["C", "4c", 0.25, 0.25, 0], ["C", "8f", 0.0839, 0.2519, 0.5]], "relaxed_in": "r²SCAN", "starting_structure": "a calculated one from the Open Quantum Materials Database"}, "ground_state": {"method": "r²SCAN", "program": "our DFT code", "energy_above_hull_meV_per_atom": 38, "magnetic_order": "none", "kind_of_order_is_decided_in_this_method": false}, "notes_on_the_results": {"notes": ["Part of Ta 5d lies far down, among the s bands, which pull its lower mark down to −7.9 eV, so that isn't given as a value.", "Within 1.5 eV of the Fermi level the density of states, per eV and atom and averaged over about 0.1 eV, is highest (0.70) at −1.40 eV. It stays above half of that from −2.23 to +0.23 eV, which reaches beyond those 1.5 eV. Within 1.5 eV of the Fermi level it is lowest (0.30) at +0.65 eV.", "The remaining notes are on the crystal's structure and ground state.", "The magnetic order is undecided, since the lowest states are too close to rank with confidence."]}, "run_times": {"this_property": ["Our DFT code, r²SCAN single point with density of states (24 atoms, 8×8×8 k-mesh, 14×14×14 k-mesh for the density of states): 6.3 min on 16 vCPUs (Intel Xeon)."]}}